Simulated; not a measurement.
{"series": "Films of ZrAl (CrB type) with diffuse faces", "what_changes": "the face and the current's direction", "about": "These values are gathered from the members' own records, and the series may have further members that aren't given here. A pair of members is compared in the methods that have both. The methods disagree on it if two put it in opposite orders, each by more than any stated margin, and it's otherwise too close to tell if one is within that margin. Signs are counted likewise. A percentage is null where the mean size is within the margin. Agreement between methods doesn't show that they're right.", "quantities": [{"quantity": "the resistivity at 10 nm and 295 K, in µΩ cm", "methods_and_checks": ["Plane-wave PAW DFT, on perfect crystals, each at its functional's own 0 K lattice. Each film or square line is a flawless single crystal at 295 K, with the bulk's bands, and with walls that are assumed to scatter every electron diffusely. Grain boundaries, liners, surface states and confinement are left out, so the narrowest widths only show that model's limit. It's solved in the relaxation-time approximation, in which each state takes the transport time of the nearest patch of the Fermi surface in the bulk's full Boltzmann solution for scattering by phonons. A mean is over 192 evenly spread orientations, as for long grains in series. This model passed its lab check on elemental metals' films. With diffuse faces the main method differed from 16 measured rises in resistivity of thin single-crystal films, of 6 elemental metals and nearly all from one laboratory, by 39% on average (12 too low), where our limit for passing is 50%, and gave about half of the one magnet's. It differed from 12 less certain values by a factor of 1.5 on average. An earlier study of this model missed a stricter limit on more films. Lines are unchecked. No compound has a firm check. The indices count a conventional cell whose a, b and c are 3.37, 10.90 and 4.28 Å."], "members": [{"member": "(001), with the current along [100]", "r²SCAN": 19.1, "PBEsol": 21.0, "RPBE": 22.0, "r²SCAN with spin–orbit coupling": 19.1}, {"member": "(001), with the current at right angles to [100]", "r²SCAN": 59.0, "PBEsol": 69.6, "RPBE": 69.3, "r²SCAN with spin–orbit coupling": 59.3}, {"member": "(100), with the current along [001]", "r²SCAN": 50.5, "PBEsol": 57.2, "RPBE": 57.7, "r²SCAN with spin–orbit coupling": 50.5}, {"member": "(100), with the current at right angles to [001]", "r²SCAN": 63.9, "PBEsol": 74.7, "RPBE": 74.2, "r²SCAN with spin–orbit coupling": 64.2}, {"member": "(010), with the current along [100]", "r²SCAN": 19.5, "PBEsol": 21.4, "RPBE": 22.3, "r²SCAN with spin–orbit coupling": 19.5}, {"member": "(010), with the current at right angles to [100]", "r²SCAN": 48.7, "PBEsol": 55.4, "RPBE": 56.0, "r²SCAN with spin–orbit coupling": 48.9}, {"member": "(110), with the current along [001]", "r²SCAN": 50.5, "PBEsol": 57.2, "RPBE": 57.8, "r²SCAN with spin–orbit coupling": 50.6}, {"member": "(110), with the current at right angles to [001]", "r²SCAN": 60.5, "PBEsol": 70.7, "RPBE": 70.2, "r²SCAN with spin–orbit coupling": 60.7}, {"member": "(101), with the current along [10-1]", "r²SCAN": 44.0, "PBEsol": 49.5, "RPBE": 49.8, "r²SCAN with spin–orbit coupling": 44.0}, {"member": "(101), with the current at right angles to [10-1]", "r²SCAN": 63.0, "PBEsol": 73.7, "RPBE": 73.3, "r²SCAN with spin–orbit coupling": 63.3}, {"member": "(011), with the current along [100]", "r²SCAN": 19.2, "PBEsol": 21.1, "RPBE": 22.0, "r²SCAN with spin–orbit coupling": 19.1}, {"member": "(011), with the current at right angles to [100]", "r²SCAN": 58.8, "PBEsol": 69.2, "RPBE": 68.7, "r²SCAN with spin–orbit coupling": 59.0}, {"member": "(111), with the current along [10-1]", "r²SCAN": 43.7, "PBEsol": 49.3, "RPBE": 49.5, "r²SCAN with spin–orbit coupling": 43.8}, {"member": "(111), with the current at right angles to [10-1]", "r²SCAN": 61.2, "PBEsol": 71.6, "RPBE": 71.1, "r²SCAN with spin–orbit coupling": 61.4}], "agreement": {"margin": 0.5, "all methods": {"on_each_member's_sign": {"agree": 14, "disagree": 0}, "on_each_pair's_order": {"agree": 85, "disagree": 0, "too_close_to_tell": 6}}, "PBEsol against r²SCAN": {"on_each_member's_sign": {"agree": 14, "disagree": 0}, "on_each_pair's_order": {"agree": 85, "disagree": 0, "too_close_to_tell": 6}, "mean_difference": 7.14, "mean_absolute_difference_as_percent_of_the_mean_size": 15.1, "mean_absolute_difference_in_changes_between_members_as_percent_of_their_mean_size": 21.6}, "RPBE against r²SCAN": {"on_each_member's_sign": {"agree": 14, "disagree": 0}, "on_each_pair's_order": {"agree": 85, "disagree": 0, "too_close_to_tell": 6}, "mean_difference": 7.31, "mean_absolute_difference_as_percent_of_the_mean_size": 15.5, "mean_absolute_difference_in_changes_between_members_as_percent_of_their_mean_size": 18.2}, "r²SCAN with spin–orbit coupling against r²SCAN": {"on_each_member's_sign": {"agree": 14, "disagree": 0}, "on_each_pair's_order": {"agree": 85, "disagree": 0, "too_close_to_tell": 6}, "mean_difference": 0.129, "mean_absolute_difference_as_percent_of_the_mean_size": 0.3, "mean_absolute_difference_in_changes_between_members_as_percent_of_their_mean_size": 0.8}}}]}